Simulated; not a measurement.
{"property": "hyperfine couplings of a paramagnetic defect, as ESR and ENDOR would see them", "host": "β-Ga₂O₃", "formula": "Ga2O3", "defect": "Cd on a site of Ga", "symbol": "Cd_Ga", "charge": 0, "spin_S": "1/2", "lies_on": "site 2 of Ga's 2 kinds (6 O at a mean 2.00 Å in the crystal)", "method": "Every coupling is calculated by DFT, and not measured, in the plane-wave PAW program VASP 6.6.1 (a patched build), with the tensors as in Szász, Hornos, Marsman and Gali (Phys. Rev. B 88, 075202). Each is under its method's name: the screened hybrid HSE06; DD-PBE0, an unscreened hybrid with a share of 1/ε∞ = 0.265 of exact exchange (with ε∞ from r²SCAN in our DFT code); the meta-GGA r²SCAN; or the GGA PBEsol. With less exact exchange a trapped carrier tends to spread further. The cell has 170 sites, on r²SCAN's lattice from our DFT code, with the Γ point alone, a cutoff of 405 eV and the PAW files Cd_GW, Ga_d_GW and O. The starting structure and the spin came from an earlier search over sites, shapes and spins, in r²SCAN and HSE06 in our DFT code. HSE06 relaxed it at that spin, aiming at forces under 0.05 eV/Å. Each method was then made self-consistent at that one structure and spin, from HSE06's orbitals. The contact term includes VASP's perturbative term for the core's polarisation at O, which VASP finds with a GGA's potential in every method. It leaves out the frozen core's polarisation at Cd and Ga. The calculation is scalar-relativistic, with no spin–orbit coupling, and so has no g shift and no orbital term. It has no vibrations either. Nuclear spins, moments and abundances are from EasySpin's table, after Stone (IAEA INDC(NDS)-0658 and 0650).", "lab_check": "For nuclei other than transition-metal guests' own, the method passed its check against 73 measured couplings of 45 centres: HSE06's median error in a coupling's size was 7%, with 65 within 30%. DD-PBE0's was 7%, r²SCAN's 10% and PBEsol's 19%. HSE06's median error in 16 measured quadrupole couplings' sizes was 8%, and 58 of 71 centres had the point group of their source's model. Signs weren't checked, and many of the measured values were read from abstracts or from others' tables. Another 8 measured centres have no finished calculation.", "known_error": "In tests in HSE06 on a few centres, the largest coupling of the atom with the most spin changed by up to 7% in a cell twice as large (5 centres, in SiC, AlN, Si₃N₄ and HfO₂), by up to 3% with a higher cutoff and finer grids (9 centres), and by under 1% when relaxed further (10). In the first two of those tests, weaker couplings changed by up to 11% and 6%. All of those were at the Γ point. For five more centres in smaller cells of InGaZnO₄, In₂O₃ and ZnO, three of them at a mean-value point, the higher cutoff and finer grids changed none by over 4%. In narrower gaps the spin reaches further, and the errors are larger: for Se⁺ in Si, in PBEsol, 512 sites on a mesh changed the nearest Si's coupling by about 20%, and a weaker one by over a factor of two. Each PAW file was tested on a few small radicals or free ions, against all-electron X2C in PySCF in the same functional, with the coupling's operator by our own code. Each isotope below has VASP's error in a for the worst test with s-like spin, and for the worst with pure p or d spin, whose a comes from polarisation alone, where there was such a test. Those errors are percentages of the all-electron HSE06 value, and a positive one lies on the side away from zero. With p or d spin, much of r²SCAN's and PBEsol's difference from HSE06 in a is this error in the core's treatment, so b and the atoms' spins compare the functionals more fairly. The field gradients weren't tested in that way. Quadrupole couplings of B, Zn, Ga, Ge and In may be somewhat off. Searching 47 defects again, with three times the random moves, found a state that was over 0.1 eV lower at 5 of their 154 stable charges (3%), all in oxides.", "definitions": "Couplings are for H = S·A·I, with the state's whole spin S, and include the sign of the isotope's magnetic moment. The isotropic part a is the contact term. The axial part b is half of the dipolar principal value of largest size, so an axial tensor has a + 2b along its axis and a − b across it. At g = 2, 28.0 MHz splits a line by 1 mT. Vzz is the electric field gradient's principal value of largest size, and η is |Vxx − Vyy|/|Vzz|. In the methods other than HSE06, b and Vzz are from the principal values whose axes lie nearest to HSE06's. An atom's spin is the net spin, in electrons, of all the space that is nearer to it than to any other atom, so a vacancy's is shared among its neighbours. The parts by angular momentum are those within its PAW sphere, which misses much of a diffuse orbital and can take in some of a neighbour's. Places are in Å from the defect's middle. They and the axes are in the Cartesian frame of the primitive cell below. A small v is a vacancy.", "notes": ["The a of Cd is rough here, as it leaves out the core's polarisation. VASP's term for that is 12% of it in HSE06, 12% of it in DD-PBE0, 16% of it in r²SCAN and 24% of it in PBEsol."], "structure_in_HSE06": {"in_words": "One Cd lies on a 6-fold site of Ga, with 6 O at 2.11 to 2.26 Å.", "atoms_as_element_x_y_z_spin": ["Cd 0.00 0.00 0.00 0.10", "O -2.07 -0.03 -0.39 0.05", "O 0.50 -1.71 -1.24 0.52", "O 0.49 1.71 -1.24 0.05", "O -0.11 1.64 1.48 0.11", "O 2.06 -0.03 0.80 0.05", "O -0.11 -1.70 1.49 0.04"]}, "spin_on_all_atoms_by_element": {"HSE06": {"Cd": 0.1, "Ga": -0.02, "O": 0.92}, "DD-PBE0": {"Cd": 0.1, "Ga": -0.02, "O": 0.92}, "r²SCAN": {"Cd": 0.11, "Ga": -0.02, "O": 0.91}, "PBEsol": {"Cd": 0.11, "Ga": -0.01, "O": 0.9}}, "isotopes": {"¹¹¹Cd": {"I": "1/2", "γ/2π_MHz/T": -9.069, "natural_abundance_percent": 12.8, "tests_on_radicals": {"with s-like spin": {"all_electron_a_in_HSE06_MHz": -3658, "VASP's_error_percent": {"HSE06": -2, "r²SCAN": -4, "PBEsol": 2}}, "VASP's_error_in_b_in_HSE06_percent": 3}}, "¹⁷O": {"I": "5/2", "γ/2π_MHz/T": -5.774, "Q_barn": -0.0256, "natural_abundance_percent": 0.038, "tests_on_radicals": {"with s-like spin": {"all_electron_a_in_HSE06_MHz": -275, "VASP's_error_percent": {"HSE06": 3, "r²SCAN": 15, "PBEsol": 6}}, "with pure p spin": {"all_electron_a_in_HSE06_MHz": -58.8, "VASP's_error_percent": {"HSE06": 5, "r²SCAN": 69, "PBEsol": 19}}, "VASP's_error_in_b_in_HSE06_percent": 2}}, "⁶⁹Ga": {"I": "3/2", "γ/2π_MHz/T": 10.248, "Q_barn": 0.171, "natural_abundance_percent": 60.108, "tests_on_radicals": {"with s-like spin": {"all_electron_a_in_HSE06_MHz": 1783, "VASP's_error_percent": {"HSE06": -1, "r²SCAN": -3, "PBEsol": 0}}, "with pure p spin": {"all_electron_a_in_HSE06_MHz": -310, "VASP's_error_percent": {"HSE06": 22, "r²SCAN": 31, "PBEsol": 5}}, "VASP's_error_in_b_in_HSE06_percent": -2}}}, "about_the_shells": "No symmetry was imposed on the runs. The approximate point group has those of the crystal's operations that keep the nearby atoms within 0.07 Å (0.2 Å in a flexible network, if its bonds match), and the main spins and their couplings within 15%, in HSE06 or on a mesh if one was run. Spins and tensors are averaged over it, since the supercell and its k-point often have less symmetry than the defect. Where they split like nuclei by more than that, the group found is too low. A shell is the nuclei of one element that lie about as far from the defect's middle and whose principal values match within about 5% of the largest, by symmetry or by chance. Its values are their mean, and its place, neighbours and axis are those of one of them. Only the defect's own atoms, those with the most spin and the most strongly coupled are given, and none that lies nearly as close to the defect's image in the next cell. The values are for one frozen structure, whose spin can be gathered on fewer atoms than ESR finds. A real centre that hops or tunnels between like distortions shows their average, and one on another of the host's sites may differ.", "approximate_point_group": "C1", "shells": [{"nucleus": "¹¹¹Cd", "count": 1, "role": "the defect's own", "place_Å": "0.00 0.00 0.00", "from_the_nearest_atom_with_the_most_spin_Å": 2.17, "neighbours": "6 O at 2.11 to 2.26 Å", "spin_on_each_atom": {"HSE06": 0.102, "DD-PBE0": 0.101, "r²SCAN": 0.108, "PBEsol": 0.109}, "spin_in_its_sphere_in_HSE06": {"s": -0.018, "p": -0.013, "d": 0.128}, "isotropic_a_MHz": {"HSE06": 435, "DD-PBE0": 437, "r²SCAN": 330, "PBEsol": 204}, "axial_b_MHz": {"HSE06": -55.9, "DD-PBE0": -55.8, "r²SCAN": -55.3, "PBEsol": -53.4}, "principal_values_in_HSE06_MHz": [500, 481, 323], "axis_of_b_in_HSE06": "-0.16 0.75 0.64"}, {"nucleus": "¹⁷O", "count": 1, "role": "the one with the most spin in HSE06", "place_Å": "0.50 -1.71 -1.24", "neighbours": "2 Ga at 1.88 to 2.02 Å and 1 Cd at 2.17 Å", "spin_on_each_atom": {"HSE06": 0.522, "DD-PBE0": 0.544, "r²SCAN": 0.392, "PBEsol": 0.326}, "spin_in_its_sphere_in_HSE06": {"s": 0.009, "p": 0.441}, "isotropic_a_MHz": {"HSE06": -37.6, "DD-PBE0": -38.3, "r²SCAN": -54.1, "PBEsol": -18.5}, "core's_part_of_a_in_HSE06_MHz": 71.1, "axial_b_MHz": {"HSE06": -82.5, "DD-PBE0": -85.9, "r²SCAN": -62.3, "PBEsol": -50.2}, "principal_values_in_HSE06_MHz": [-203, 45.5, 44.3], "axis_of_b_in_HSE06": "-0.52 0.76 0.40", "quadrupole_coupling_eQVzz/h_MHz": {"HSE06": -9.2, "DD-PBE0": -9.65, "r²SCAN": -6.49, "PBEsol": -5.19}, "η_in_HSE06": 0.79}, {"nucleus": "⁶⁹Ga", "count": 1, "place_Å": "-0.11 -1.54 -3.00", "from_the_nearest_atom_with_the_most_spin_Å": 1.88, "neighbours": "4 O at 1.82 to 1.88 Å", "spin_on_each_atom": {"HSE06": -0.004, "DD-PBE0": -0.004, "r²SCAN": -0.003, "PBEsol": -0.001}, "spin_in_its_sphere_in_HSE06": {"s": -0.003, "p": -0.006, "d": 0.004}, "isotropic_a_MHz": {"HSE06": -60.3, "DD-PBE0": -61.5, "r²SCAN": -54.5, "PBEsol": -39.7}, "axial_b_MHz": {"HSE06": 1.51, "DD-PBE0": 1.54, "r²SCAN": 1.43, "PBEsol": 1.5}, "principal_values_in_HSE06_MHz": [-62.3, -61.3, -57.3], "axis_of_b_in_HSE06": "-0.62 0.66 -0.43", "quadrupole_coupling_eQVzz/h_MHz": {"HSE06": 17.3, "DD-PBE0": 17.8, "r²SCAN": 14.9, "PBEsol": 14.2}, "η_in_HSE06": 0.47}, {"nucleus": "¹⁷O", "count": 1, "place_Å": "-0.11 1.64 1.48", "from_the_nearest_atom_with_the_most_spin_Å": 4.35, "neighbours": "3 Ga at 1.86 to 2.07 Å and 1 Cd at 2.21 Å", "spin_on_each_atom": {"HSE06": 0.111, "DD-PBE0": 0.103, "r²SCAN": 0.141, "PBEsol": 0.14}, "spin_in_its_sphere_in_HSE06": {"s": 0.004, "p": 0.098}, "isotropic_a_MHz": {"HSE06": -24.3, "DD-PBE0": -23.7, "r²SCAN": -32.3, "PBEsol": -20.4}, "core's_part_of_a_in_HSE06_MHz": 16.2, "axial_b_MHz": {"HSE06": -18.9, "DD-PBE0": -17.6, "r²SCAN": -23.4, "PBEsol": -22.4}, "principal_values_in_HSE06_MHz": [-62.0, -5.42, -5.36], "axis_of_b_in_HSE06": "0.09 0.78 0.62", "quadrupole_coupling_eQVzz/h_MHz": {"HSE06": -2.27, "DD-PBE0": -2.3, "r²SCAN": -2.12, "PBEsol": -2.17}, "η_in_HSE06": 0.23}, {"nucleus": "⁶⁹Ga", "count": 1, "place_Å": "0.00 -3.13 0.10", "from_the_nearest_atom_with_the_most_spin_Å": 2.02, "neighbours": "6 O at 1.94 to 2.03 Å", "spin_on_each_atom": {"HSE06": -0.005, "DD-PBE0": -0.005, "r²SCAN": -0.004, "PBEsol": -0.002}, "spin_in_its_sphere_in_HSE06": {"s": -0.003, "p": -0.004}, "isotropic_a_MHz": {"HSE06": -45.3, "DD-PBE0": -45.5, "r²SCAN": -42.5, "PBEsol": -35.0}, "axial_b_MHz": {"HSE06": 0.16, "DD-PBE0": 0.17, "r²SCAN": 0.17, "PBEsol": 0.09}, "principal_values_in_HSE06_MHz": [-45.5, -45.4, -44.9], "axis_of_b_in_HSE06": "0.82 0.52 0.23", "quadrupole_coupling_eQVzz/h_MHz": {"HSE06": 11.0, "DD-PBE0": 11.4, "r²SCAN": 8.76, "PBEsol": 7.84}, "η_in_HSE06": 0.79}, {"nucleus": "¹⁷O", "count": 1, "place_Å": "-2.07 -0.03 -0.39", "from_the_nearest_atom_with_the_most_spin_Å": 3.19, "neighbours": "2 Ga at 1.80 to 1.81 Å and 1 Cd at 2.11 Å", "spin_on_each_atom": {"HSE06": 0.045, "DD-PBE0": 0.046, "r²SCAN": 0.04, "PBEsol": 0.033}, "spin_in_its_sphere_in_HSE06": {"s": 0.002, "p": 0.042}, "isotropic_a_MHz": {"HSE06": -10.7, "DD-PBE0": -11.3, "r²SCAN": -8.47, "PBEsol": -4.74}, "core's_part_of_a_in_HSE06_MHz": 6.65, "axial_b_MHz": {"HSE06": -8.24, "DD-PBE0": -8.31, "r²SCAN": -6.98, "PBEsol": -5.61}, "principal_values_in_HSE06_MHz": [-27.1, -2.53, -2.34], "axis_of_b_in_HSE06": "0.99 -0.13 -0.03", "quadrupole_coupling_eQVzz/h_MHz": {"HSE06": 6.62, "DD-PBE0": 6.6, "r²SCAN": 6.44, "PBEsol": 6.49}, "η_in_HSE06": 0.19}, {"nucleus": "¹⁷O", "count": 1, "place_Å": "0.49 1.71 -1.24", "from_the_nearest_atom_with_the_most_spin_Å": 3.42, "neighbours": "2 Ga at 1.81 to 1.90 Å and 1 Cd at 2.17 Å", "spin_on_each_atom": {"HSE06": 0.054, "DD-PBE0": 0.05, "r²SCAN": 0.071, "PBEsol": 0.075}, "spin_in_its_sphere_in_HSE06": {"s": 0.001, "p": 0.048}, "isotropic_a_MHz": {"HSE06": -5.11, "DD-PBE0": -4.98, "r²SCAN": -7.93, "PBEsol": -3.08}, "core's_part_of_a_in_HSE06_MHz": 7.85, "axial_b_MHz": {"HSE06": -9.35, "DD-PBE0": -8.84, "r²SCAN": -11.8, "PBEsol": -11.7}, "principal_values_in_HSE06_MHz": [-23.8, 4.29, 4.18], "axis_of_b_in_HSE06": "0.30 0.87 -0.39", "quadrupole_coupling_eQVzz/h_MHz": {"HSE06": 4.4, "DD-PBE0": 4.38, "r²SCAN": 4.22, "PBEsol": 4.25}, "η_in_HSE06": 0.82}, {"nucleus": "¹⁷O", "count": 1, "place_Å": "2.06 -0.02 0.80", "from_the_nearest_atom_with_the_most_spin_Å": 3.07, "neighbours": "3 Ga at 1.85 to 2.05 Å and 1 Cd at 2.21 Å", "spin_on_each_atom": {"HSE06": 0.046, "DD-PBE0": 0.045, "r²SCAN": 0.049, "PBEsol": 0.046}, "spin_in_its_sphere_in_HSE06": {"s": 0.001, "p": 0.042}, "isotropic_a_MHz": {"HSE06": -5.03, "DD-PBE0": -5.29, "r²SCAN": -5.57, "PBEsol": -1.75}, "core's_part_of_a_in_HSE06_MHz": 6.93, "axial_b_MHz": {"HSE06": -8.22, "DD-PBE0": -8.06, "r²SCAN": -8.37, "PBEsol": -7.5}, "principal_values_in_HSE06_MHz": [-21.5, 3.25, 3.13], "axis_of_b_in_HSE06": "0.87 0.04 0.49", "quadrupole_coupling_eQVzz/h_MHz": {"HSE06": -2.73, "DD-PBE0": -2.74, "r²SCAN": -2.66, "PBEsol": -2.71}, "η_in_HSE06": 0.69}], "agreement_between_methods": {"about": "Each is against HSE06. The overlap is 1 − Σ|s − s′|/Σ(|s| + |s′|) over all atoms, and is 1 where their spins are the same. The counts and the mean are over the shells above that have a principal value of 5 MHz or more in HSE06, and the mean is of the changes' sizes, in the principal value whose axis lies nearest to that of HSE06's largest. DD-PBE0 has nearly HSE06's share of exact exchange in this host, so their agreement is little test.", "DD-PBE0": {"overlap_of_the_atoms'_spins": 0.98, "shells_with_the_same_sign_of_a": "8 of 8", "same_strongest_shell": true, "mean_change_in_the_largest_principal_value_percent": 2}, "r²SCAN": {"overlap_of_the_atoms'_spins": 0.87, "shells_with_the_same_sign_of_a": "8 of 8", "same_strongest_shell": true, "mean_change_in_the_largest_principal_value_percent": 16}, "PBEsol": {"overlap_of_the_atoms'_spins": 0.8, "shells_with_the_same_sign_of_a": "8 of 8", "same_strongest_shell": true, "mean_change_in_the_largest_principal_value_percent": 28}}, "host_crystal": {"space_group": "C2/m", "primitive_cell_Å": ["0.0000 3.0398 0.0000", "-1.3888 0.0000 5.6410", "6.1283 -1.5199 0.0022"], "supercell_matrix": [[-2, -2, -1], [-4, 1, 0], [1, -1, -2]], "nearest_image_Å": 12.6}, "run_times": ["a rough start in PBEsol or PBEsol+U, an HSE06 relaxation, and the couplings in HSE06 and then in the three other methods, in VASP (170 atoms): 7,445 s on 32 vCPUs (AMD EPYC)."]}